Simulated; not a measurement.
{"formula": "La7Mg3Rh2", "space_group": "Cm", "property": "relaxed structure and formation energy", "method": {"name": "r²SCAN", "program": "dft", "known_error": "On alloys and other crystals with few anions or none in our tests, it missed measured formation enthalpies by 0.05 eV per atom and volumes by 1.5% on average. Its competing phases and elements may have used any of our builds. Put on one zero, their energies agreed within 0.13 meV per atom in nine of ten, but about one magnetic run in fifty ended in another state."}, "notes": ["A learned potential took the relaxation's first steps, and DFT finished it. No distortion of lower symmetry was looked for, except any that an order of spins or orbitals brings, so the crystal may be unstable against one.", "The hull is built from a list of measured and predicted phases of these elements, in the same method. Most of those were relaxed by a learned potential and then loosely by DFT, which in a few left the potential's cell as it was.", "In our tests the cohesive energies of 22 transition metals missed by 0.4 eV per atom on average, and a compound carries its elements' errors in proportion.", "The states at the Fermi level are averaged over about 0.1 eV.", "A label such as La1 counts that element's sites, in the structure's order.", "The formation energy is relative to double hcp La, hcp Mg and fcc Rh.", "Our list of phases has no other structure of this formula, so none was compared."], "values": {"formation_energy_eV_per_atom": -0.381, "energy_above_hull_meV_per_atom": 8, "cohesive_energy_eV_per_atom": 4.01, "band_gap_eV": 0.0, "states_at_fermi_level_per_eV_per_atom": 0.88, "unenhanced_sommerfeld_coefficient_mJ_per_K2_per_mol_of_atoms": 2.08, "density_g_per_cm3": 5.76, "volume_Å3_per_atom": 30.06, "magnetic_order": "none", "dimensions_of_bonding": 3, "is_polar": true, "nearest_neighbours_Å": {"La–Rh": 2.88, "Mg–Mg": 3.14, "La–Mg": 3.28}, "neighbours": {"La1": "3 Rh (2 at 2.91 and 1 at 2.98 Å), 3 Mg (1 at 3.66 and 2 at 3.67 Å) and 9 La at 3.66 to 3.90 Å", "La2": "3 Rh (1 at 2.97 and 2 at 2.99 Å), 5 Mg (2 at 3.63 and 3 at 3.64 Å) and 7 La at 3.77 to 3.93 Å", "La3 and La5": "2 Rh at 2.90 to 2.95 Å (149° apart), 4 Mg at 3.51 to 3.73 Å and 8 La at 3.74 to 3.98 Å", "La4": "4 Mg (2 at 3.46 and 2 at 3.60 Å), 8 La at 3.66 to 3.94 Å and 2 Rh at 3.76 and 3.77 Å", "La6": "4 Mg (1 at 3.28, 2 at 3.53 and 1 at 3.63 Å), 8 La at 3.68 to 3.97 Å and 2 Rh at 3.84 Å", "La7": "3 Mg (1 at 3.46, 1 at 3.48 and 1 at 3.73 Å), 2 Rh at 3.60 and 3.63 Å and 9 La at 3.66 to 3.95 Å", "La8": "3 Rh (1 at 2.88, 1 at 2.93 and 1 at 3.00 Å), 4 Mg (2 at 3.62, 1 at 3.64 and 1 at 3.67 Å) and 8 La at 3.71 to 3.90 Å", "La9 and La10": "2 Rh at 2.89 to 2.96 Å (150 to 153° apart), 3 Mg at 3.61 to 3.73 Å and 9 La at 3.68 to 3.98 Å", "Mg1": "5 Mg (1 at 3.18, 2 at 3.19 and 2 at 3.45 Å) and 7 La at 3.28 to 3.66 Å [icosahedron]", "Mg2": "3 Mg (2 at 3.14 and 1 at 3.18 Å) and 9 La at 3.48 to 3.71 Å [icosahedron]", "Mg3": "2 Mg at 3.43 and 3.45 Å, 9 La at 3.53 to 3.73 Å and 2 Rh at 3.67 and 3.69 Å", "Mg4": "4 Mg at 3.14 to 3.43 Å and 8 La at 3.46 to 3.73 Å [icosahedron]", "Rh1": "7 La (6 at 2.88 to 2.97 and 1 at 3.76 Å) and 2 Mg at 3.67 Å", "Rh2": "9 La (6 at 2.89 to 3.00 and 3 at 3.63 to 3.77 Å)", "Rh3": "8 La (6 at 2.89 to 2.99 and 2 at 3.60 to 3.84 Å) and 1 Mg at 3.69 Å"}, "lowest_mixture_of_other_formulas": [{"formula": "La15Mg2Rh5", "space_group": "R3m", "share_of_atoms": 0.733, "formation_energy_eV_per_atom": -0.475, "structure_is_by_analogy": true}, {"formula": "LaMg2", "space_group": "Fd-3m", "share_of_atoms": 0.2, "formation_energy_eV_per_atom": -0.15, "structure_is_from": "the Materials Project"}, {"formula": "LaMg3", "space_group": "Fm-3m", "share_of_atoms": 0.067, "formation_energy_eV_per_atom": -0.152, "structure_is_from": "the Materials Project"}], "energy_above_that_mixture_meV_per_atom": 8}, "structure": {"cell": {"a": 17.402, "b": 10.07, "c": 10.079, "beta": 125.22}, "sites": [["La", "2a", 0, 0, 0], ["La", "2a", 0.0032, 0, 0.384], ["La", "2a", 0.1547, 0, 0.842], ["La", "2a", 0.424, 0, 0.6081], ["La", "2a", 0.5406, 0, 0.2494], ["La", "2a", 0.7697, 0, 0.9422], ["La", "4b", 0.0979, 0.3119, 0.9725], ["La", "4b", 0.1942, 0.1915, 0.3888], ["La", "4b", 0.3437, 0.1924, 0.8488], ["La", "4b", 0.35, 0.188, 0.2337], ["Mg", "2a", 0.767, 0, 0.6145], ["Mg", "2a", 0.7701, 0, 0.3024], ["Mg", "4b", 0.0975, 0.3115, 0.6023], ["Mg", "4b", 0.4263, 0.3438, 0.6144], ["Rh", "2a", 0.211, 0, 0.6165], ["Rh", "2a", 0.2082, 0, 0.1751], ["Rh", "4b", 0.4893, 0.2781, 0.1741]], "relaxed_in": "r²SCAN", "before_relaxation": {"source": "a guess, made by putting other elements into another crystal's structure, and relaxing or resizing it with learned potentials", "space_group": "Cm", "cell": {"a": 17.223, "b": 10.035, "c": 10.003, "beta": 124.99}, "sites": [["La", "2a", 0, 0, 0], ["La", "2a", 0.0007, 0, 0.3824], ["La", "2a", 0.1582, 0, 0.8494], ["La", "2a", 0.4285, 0, 0.6004], ["La", "2a", 0.5418, 0, 0.2619], ["La", "2a", 0.7689, 0, 0.9537], ["La", "4b", 0.0984, 0.3112, 0.9793], ["La", "4b", 0.1974, 0.191, 0.3927], ["La", "4b", 0.3474, 0.1897, 0.848], ["La", "4b", 0.353, 0.1924, 0.2376], ["Mg", "2a", 0.7659, 0, 0.617], ["Mg", "2a", 0.7712, 0, 0.3076], ["Mg", "4b", 0.1043, 0.2942, 0.6121], ["Mg", "4b", 0.4291, 0.3442, 0.6179], ["Rh", "2a", 0.2025, 0, 0.6174], ["Rh", "2a", 0.2151, 0, 0.1892], ["Rh", "4b", 0.4894, 0.2786, 0.1656]]}}, "notes_on_the_results": {"notes": ["No lower state came from starting with parallel or opposed spins. The first, coarse run had moments, which died in the relaxation."]}, "run_times": {"relaxation_and_ground_state": ["The learned potential PET-MAD, first guess at the structure, which DFT may not use (24 atoms): 17 s on 4 vCPUs (Intel Xeon).", "r²SCAN single point, 24 runs: from 20 s (24 atoms, 48 k-points, light settings) to 6.3 min (48 atoms, 24 k-points, spin-polarised, light settings) on 16 vCPUs (AMD EPYC), summing to 38 min.", "r²SCAN relaxation, 2 runs (24 atoms, 60 k-points, spin-polarised): 4.7 min (9 steps) and 5.2 min (8 steps) on 16 vCPUs (AMD EPYC).", "r²SCAN single point with band energies (24 atoms, 4×4×4 k-mesh, bands at 116 k-points): 2.0 min on 16 vCPUs (AMD EPYC).", "Together these used 13 vCPU-hours."]}}